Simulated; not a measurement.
{"formula": "Tb2ZrS5", "space_group": "Pnma", "property": "band gap under pressure", "method": {"name": "r²SCAN, from cells of slightly less and more volume with the shape and atoms relaxed, at 0 K", "program": "our DFT code", "known_error": "In our tests of r²SCAN on nine mostly stiff crystals without moments, the gap's dE/d ln V was on average 1.0 eV from the measured one and its dE/dP 7 meV per GPa, though a soft crystal's error per GPa can be many times that; none of those tests used our PAW files with 4f in the core."}, "notes": ["With 4f held in the core, the band edges are those of the other electrons, and the real crystal may have a 4f level between them.", "The remaining notes are on the crystal's structure and ground state.", "Tb is calculated as trivalent, with its 4f electrons held in the core, so their moment and levels are left out. Its PAW file is pslibrary's, regenerated with an added f projector that was set by agreement with VASP.", "The gap in r²SCAN is typically 20 to 30% too narrow, by our tests."], "values": {"gap_slope_with_pressure_meV_per_GPa": -15.9, "gap_slope_with_log_volume_eV": 1.43, "least_direct_gap_slope_with_log_volume_eV": 1.43, "hydrostatic_bulk_modulus_GPa": 90.3}, "structure": {"cell": {"a": 11.595, "b": 7.769, "c": 7.273}, "sites": [["Tb", "8d", 0.1787, 0.0024, 0.0218], ["Zr", "4c", 0.4938, 0.25, 0.0773], ["S", "4c", 0.208, 0.25, 0.3095], ["S", "4c", 0.318, 0.25, 0.8316], ["S", "4c", 0.4969, 0.25, 0.4488], ["S", "8d", 0.0941, 0.0366, 0.6604]], "relaxed_in": "r²SCAN", "starting_structure": "a calculated one from the Materials Project"}, "ground_state": {"method": "r²SCAN", "program": "our DFT code", "energy_above_hull_meV_per_atom": 0, "band_gap_eV": 1.5, "magnetic_order_without_4f_moments": "none"}, "notes_on_the_results": {"notes": ["With 2% less and more volume (steps of 0.02 in ln V), and the shape and atoms relaxed, the pressure changes by +1.88 and −1.73 GPa, which is a bulk modulus of 90.3 GPa. Each 1% of volume changes a by 0.42%, b by 0.23% and c by 0.35%.", "The r²SCAN gap changes by −29 meV when squeezed and by +28 meV when stretched, so dE/d ln V is 1.43 eV and dE/dP is −15.9 meV per GPa.", "The gap stays direct, so the least direct gap has nearly the same slope."]}, "run_times": {"this_property": ["Our DFT code, r²SCAN relaxation in a fixed cell, 6 runs (32 atoms, 72 k-points): from 35 s (3 steps) to 56 s (5 steps) on 16 vCPUs (AMD EPYC), summing to 4.4 min.", "Our DFT code, r²SCAN single point with band energies, 3 runs (32 atoms, 18 k-points, bands at 33 k-points): 17 to 22 s each on 16 vCPUs (AMD EPYC), summing to 60 s.", "Together these used 86 vCPU-minutes."]}}